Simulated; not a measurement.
{"material": "ScZn on Si(001)", "family": "metallic compounds on silicon and germanium", "design": {"semiconductor": "Si", "face": "(001)", "contact": "ScZn"}, "name": "ScZn on Si(001)", "semiconductor": "Si", "semiconductor_face": "(001)", "contact": "ScZn", "contact_structure": "relaxed from COD 1527719", "contact_space_group": "Pm-3m", "spin": "none, so any magnetic order is left out", "terminating_element": null, "segregated_element": null, "method": "Periodic cells of alternating semiconductor and contact, each with two interfaces and its own orientation of the contact, which takes the strain. The learned potential PET-MAD chose each cell's endings and arrangement. Our DFT code then relaxed all but the semiconductor's middle in r²SCAN (PAW, 480 eV). A barrier joins r²SCAN's Fermi level to the bulk's HSE06 band edges through the electrostatic potential in that middle, with spin–orbit coupling in the valence edge. It and the interface energy are means of the cell's two interfaces. The interface energy is against the bulk semiconductor and the strained contact, whose strain energy is the learned potential's, at the chemical potentials given, which are in the middle of any range that is left free, and against the pure element for any added atoms. That with no reservoir has each cell at the potentials that favour it least, of those that the two crystals allow. A relaxation has settled once its forces are under 0.12 eV/Å and the next step promises under 0.03 eV, or once they are under 0.35 eV/Å and two steps have gained under 0.03 eV.", "check_against_measurements": {"summary": "This method failed its comparison with measurements on such contacts. Against published barriers of 12 compound contacts on Si and Ge, half of them sputtered nitrides and most with one reading, it was 0.30 eV off (root mean square). The difference between two contacts was 0.36 eV off, which is worse than the 0.26 eV of predicting none, and had the right sign in only 7 of 18 pairs that differ by 0.2 eV or more. Three of the nitrides, including the worst miss, had an amorphous layer at the interface, which the calculation lacks, but it fails without them too. SiGe and interface energies are unchecked. So these values are this method's, and aren't known to be a real contact's.", "properties": {}}, "notes": ["every interface is clean and at 0 K; the search lets the outer 3 to 4 Å of each crystal mix, which for a reactive metal can take up most or all of the contact, as that may be only 11 Å thick", "the search is short and can miss the lowest arrangement, and the barriers have no image lowering or band bending", "the k-mesh is shifted to leave out the zone's centre, so states at a band's very edge aren't sampled; a negative barrier means that the Fermi level lies in the band, and its size is rough", "VASP supplied the band edges' small steps from the k-mesh to the true extrema, and the spin–orbit shift"], "caution": "Some of these results are doubtful; see the notes after them.", "electron_barrier_eV": 0.14, "hole_barrier_eV": 0.98, "hse06_band_gap_eV": 1.12, "interface_energy_J_per_m2": -0.07, "interface_energy_with_no_reservoir_J_per_m2": 0.4, "values_are": "means over the cells", "cells_without_a_result": 0, "barrier_standard_error_eV": 0.14, "barrier_standard_error_is": "from the 0.14 eV by which such a contact's cells usually scatter", "chemical_potentials_against_the_elements_eV": {"Si": 0.0, "Sc": -0.43, "Zn": -0.43}, "cells": [{"contact_face": "(100)", "contact_strains_percent": [3.3, 3.3], "area_angstrom2": 59.2, "formula": "Sc28Si70Zn20", "electron_barrier_eV": 0.14, "hole_barrier_eV": 0.98, "interface_energy_J_per_m2": -0.07, "depth_of_the_deepest_atom_whose_bonding_differs_from_the_bulks_angstrom": 4.0, "k_mesh": [4, 4, 1], "largest_force_eV_per_angstrom": 0.081, "relaxation_settled": true, "thickest_mixed_layer_angstrom": 4.4, "contact_atoms": 48, "contact_atoms_over_3.6_angstrom_from_the_semiconductors": 23, "structure_from_the_learned_potential": {"lattice_angstrom": [[7.693, 0.0, 0.0], [0.0, 7.693, 0.0], [1.13, 0.804, 38.545]], "species": ["Sc", "Sc", "Sc", "Sc", "Sc", "Si", "Zn", "Zn", "Zn", "Zn", "Si", "Sc", "Sc", "Zn", "Si", "Sc", "Sc", "Sc", "Sc", "Si", "Si", "Si", "Si", "Si", "Si", "Si", "Si", "Si", "Si", "Si", "Si", "Si", "Si", "Si", "Si", "Si", "Si", "Si", "Si", "Si", "Si", "Si", "Si", "Si", "Si", "Si", "Si", "Si", "Si", "Si", "Si", "Si", "Si", "Si", "Si", "Si", "Si", "Si", "Si", "Si", "Si", "Si", "Si", "Si", "Si", "Si", "Si", "Si", "Si", "Si", "Si", "Si", "Si", "Si", "Si", "Si", "Si", "Si", "Si", "Sc", "Sc", "Si", "Si", "Si", "Si", "Si", "Si", "Si", "Sc", "Sc", "Sc", "Sc", "Sc", "Zn", "Zn", "Zn", "Zn", "Zn", "Sc", "Sc", "Sc", "Sc", "Sc", "Zn", "Zn", "Zn", "Zn", "Zn", "Sc", "Sc", "Sc", "Sc", "Sc", "Zn", "Zn", "Zn", "Zn", "Zn"], "cartesian_positions_angstrom": [[3.917, 5.366, -17.493], [6.876, 6.694, -17.389], [5.03, 2.368, -17.217], [0.657, 3.654, -17.138], [2.222, 0.745, -17.127], [1.607, 5.958, -16.311], [7.162, 1.363, -16.056], [5.892, 4.623, -15.494], [5.119, 7.436, -15.437], [3.596, 1.733, -14.784], [1.208, 2.327, -14.75], [3.174, 4.478, -14.504], [0.606, 7.336, -14.266], [0.335, 4.53, -14.066], [3.44, 7.267, -13.623], [5.964, 2.156, -13.275], [5.746, 5.793, -12.726], [2.015, 1.859, -12.223], [1.953, 5.819, -11.899], [3.976, 3.834, -11.873], [7.554, 0.036, -11.699], [7.604, 3.863, -11.66], [4.132, 7.686, -11.408], [7.615, 1.941, -10.256], [3.95, 2.04, -10.244], [7.557, 5.789, -10.196], [3.979, 5.665, -10.163], [1.927, 1.933, -8.941], [1.917, 5.76, -8.906], [5.787, 1.954, -8.796], [5.777, 5.754, -8.702], [1.932, 0.01, -7.554], [1.915, 3.836, -7.539], [5.76, 0.029, -7.445], [5.784, 3.828, -7.402], [3.82, 3.844, -6.121], [3.822, 0.005, -6.124], [0.033, 3.843, -6.107], [0.022, 0.005, -6.136], [3.846, 5.77, -4.76], [3.846, 1.923, -4.76], [0.0, 5.77, -4.76], [0.0, 1.923, -4.76], [5.77, 1.923, -3.4], [5.77, 5.77, -3.4], [1.923, 1.923, -3.4], [1.923, 5.77, -3.4], [5.77, 3.846, -2.04], [5.77, 7.693, -2.04], [1.923, 3.846, -2.04], [1.923, 7.693, -2.04], [0.0, 0.0, -0.68], [0.0, 3.846, -0.68], [3.846, 0.0, -0.68], [3.846, 3.846, -0.68], [0.0, 1.923, 0.68], [0.0, 5.77, 0.68], [3.846, 1.923, 0.68], [3.846, 5.77, 0.68], [1.923, 5.77, 2.04], [1.923, 1.923, 2.04], [5.77, 5.77, 2.04], [5.77, 1.923, 2.04], [1.923, 7.693, 3.4], [1.923, 3.846, 3.4], [5.77, 7.693, 3.4], [5.77, 3.846, 3.4], [3.846, 3.846, 4.76], [3.846, 0.0, 4.76], [0.0, 3.846, 4.76], [0.0, 0.0, 4.76], [3.852, 5.804, 6.072], [3.805, 1.907, 6.064], [7.75, 5.77, 6.154], [7.665, 1.896, 6.191], [1.992, 1.831, 7.572], [2.06, 5.871, 7.607], [5.596, 1.963, 7.57], [5.733, 5.967, 7.466], [0.082, 3.864, 8.224], [7.414, 7.682, 8.594], [2.696, 3.832, 8.783], [5.128, 4.045, 8.652], [2.473, 7.743, 9.247], [4.836, 0.652, 9.437], [0.996, 2.009, 10.16], [7.157, 5.481, 10.344], [4.067, 4.014, 10.732], [6.308, 2.726, 10.978], [4.859, 6.472, 11.392], [1.641, 4.435, 11.366], [0.54, 7.515, 11.626], [3.339, 1.534, 11.575], [7.031, 5.183, 12.962], [0.861, 2.257, 13.088], [5.735, 0.776, 13.232], [2.674, 6.793, 13.258], [4.185, 3.931, 13.19], [6.407, 3.047, 14.713], [1.762, 4.542, 14.673], [0.27, 7.579, 14.759], [3.286, 1.507, 14.721], [4.967, 6.136, 14.771], [1.004, 2.263, 16.363], [5.624, 0.782, 16.339], [2.607, 6.847, 16.313], [7.231, 5.286, 16.405], [4.088, 3.785, 16.368], [6.385, 3.039, 17.994], [3.296, 1.458, 18.041], [0.251, 7.639, 17.963], [4.93, 6.109, 17.953], [1.824, 4.556, 17.97], [0.932, 2.273, 19.698], [5.668, 0.817, 19.599], [2.616, 6.826, 19.608], [7.296, 5.238, 19.551], [4.028, 3.805, 19.566]]}, "structure_relaxed_in_r2scan": {"lattice_angstrom": [[7.693, 0.0, 0.0], [0.0, 7.693, 0.0], [1.14, 0.753, 38.482]], "species": ["Sc", "Sc", "Sc", "Sc", "Sc", "Si", "Zn", "Zn", "Zn", "Zn", "Si", "Sc", "Sc", "Zn", "Si", "Sc", "Sc", "Sc", "Sc", "Si", "Si", "Si", "Si", "Si", "Si", "Si", "Si", "Si", "Si", "Si", "Si", "Si", "Si", "Si", "Si", "Si", "Si", "Si", "Si", "Si", "Si", "Si", "Si", "Si", "Si", "Si", "Si", "Si", "Si", "Si", "Si", "Si", "Si", "Si", "Si", "Si", "Si", "Si", "Si", "Si", "Si", "Si", "Si", "Si", "Si", "Si", "Si", "Si", "Si", "Si", "Si", "Si", "Si", "Si", "Si", "Si", "Si", "Si", "Si", "Sc", "Sc", "Si", "Si", "Si", "Si", "Si", "Si", "Si", "Sc", "Sc", "Sc", "Sc", "Sc", "Zn", "Zn", "Zn", "Zn", "Zn", "Sc", "Sc", "Sc", "Sc", "Sc", "Zn", "Zn", "Zn", "Zn", "Zn", "Sc", "Sc", "Sc", "Sc", "Sc", "Zn", "Zn", "Zn", "Zn", "Zn"], "cartesian_positions_angstrom": [[3.932, 5.447, -17.486], [6.911, 6.736, -17.43], [5.012, 2.475, -17.179], [0.659, 3.727, -17.16], [2.19, 0.822, -17.208], [1.641, 6.029, -16.333], [7.208, 1.397, -16.122], [5.882, 4.708, -15.51], [5.15, 7.524, -15.446], [3.568, 1.716, -14.749], [1.218, 2.382, -14.795], [3.194, 4.46, -14.532], [0.639, 7.398, -14.306], [0.357, 4.611, -14.134], [3.447, 7.244, -13.633], [6.025, 2.375, -13.465], [5.766, 5.824, -12.761], [2.054, 1.842, -12.281], [1.946, 5.798, -11.94], [3.987, 3.818, -11.923], [7.562, 0.047, -11.739], [7.628, 3.846, -11.694], [4.152, 7.641, -11.431], [7.605, 1.943, -10.262], [3.939, 2.005, -10.259], [7.557, 5.766, -10.214], [3.958, 5.644, -10.165], [1.922, 1.921, -8.948], [1.903, 5.739, -8.907], [5.773, 1.938, -8.81], [5.77, 5.741, -8.725], [1.923, -0.001, -7.562], [1.908, 3.821, -7.539], [5.751, 0.017, -7.451], [5.783, 3.818, -7.41], [3.818, 3.842, -6.127], [3.815, -0.0, -6.128], [0.028, 3.836, -6.107], [0.017, 0.004, -6.141], [3.846, 5.77, -4.76], [3.846, 1.923, -4.76], [0.0, 5.77, -4.76], [0.0, 1.923, -4.76], [5.77, 1.923, -3.4], [5.77, 5.77, -3.4], [1.923, 1.923, -3.4], [1.923, 5.77, -3.4], [5.77, 3.846, -2.04], [5.77, 7.693, -2.04], [1.923, 3.846, -2.04], [1.923, 7.693, -2.04], [0.0, 0.0, -0.68], [0.0, 3.846, -0.68], [3.846, 0.0, -0.68], [3.846, 3.846, -0.68], [0.0, 1.923, 0.68], [0.0, 5.77, 0.68], [3.846, 1.923, 0.68], [3.846, 5.77, 0.68], [1.923, 5.77, 2.04], [1.923, 1.923, 2.04], [5.77, 5.77, 2.04], [5.77, 1.923, 2.04], [1.923, 7.693, 3.4], [1.923, 3.846, 3.4], [5.77, 7.693, 3.4], [5.77, 3.846, 3.4], [3.846, 3.846, 4.76], [3.846, 0.0, 4.76], [0.0, 3.846, 4.76], [0.0, 0.0, 4.76], [3.873, 5.811, 6.102], [3.791, 1.896, 6.065], [7.718, 5.782, 6.154], [7.668, 1.88, 6.206], [1.977, 1.863, 7.589], [2.041, 5.905, 7.589], [5.586, 1.929, 7.566], [5.744, 5.942, 7.532], [0.075, 3.905, 8.286], [7.449, 7.655, 8.646], [2.663, 3.881, 8.811], [5.122, 3.958, 8.658], [2.507, 7.792, 9.261], [4.824, 0.673, 9.459], [0.984, 2.008, 10.146], [7.156, 5.502, 10.385], [4.08, 4.072, 10.735], [6.335, 2.798, 11.082], [4.851, 6.507, 11.453], [1.636, 4.388, 11.391], [0.542, 7.548, 11.69], [3.356, 1.592, 11.626], [7.033, 5.238, 12.982], [0.893, 2.241, 13.211], [5.728, 0.799, 13.326], [2.703, 6.85, 13.308], [4.204, 3.964, 13.192], [6.405, 3.092, 14.731], [1.782, 4.579, 14.678], [0.263, 7.577, 14.801], [3.293, 1.544, 14.768], [4.987, 6.144, 14.81], [0.98, 2.298, 16.336], [5.639, 0.817, 16.307], [2.626, 6.854, 16.298], [7.252, 5.282, 16.411], [4.09, 3.815, 16.383], [6.361, 3.059, 17.955], [3.279, 1.484, 18.032], [0.275, 7.649, 17.94], [4.973, 6.164, 17.923], [1.83, 4.553, 17.937], [0.841, 2.311, 19.672], [5.726, 0.857, 19.569], [2.646, 6.772, 19.562], [7.292, 5.227, 19.468], [4.068, 3.893, 19.495]]}}], "notes_on_the_results": {"notes": ["in its cell the two crystals have mixed, so the interface isn't abrupt: the barrier there is that of the mixed layer found, and not of the contact's own crystal and face, and the interface energy includes the heat of that reaction, as far as this thin cell and short search let it go", "the search could add or remove atoms at the chemical potentials given, as if from a reservoir, and the interface energy includes what that gained; had the two crystals been their only source, with pure elements left over, the same cells would give 0.40 J/m², or less if those elements reacted in turn"]}, "run_times": ["structure search with the learned potential PET-MAD, 2 runs (118 to 167 atoms): 490 to 581 s each on 16 vCPUs (Intel Xeon).", "r²SCAN relaxation in our DFT code (118 atoms): 74 s on 16 vCPUs (AMD EPYC).", "r²SCAN single point in our DFT code (118 atoms): 343 s on 16 vCPUs (AMD EPYC)."]}